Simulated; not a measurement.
{"formula": "V6Cr2Al", "space_group": "C2/m", "property": "Bader charges", "method": {"name": "r²SCAN, with Bader's analysis of the density", "program": "our DFT code", "known_error": "In our tests on over 100 crystals, our DFT code's and VASP's mean charges of an element differed by 0.01 e in the median, and by about 0.3 e at most, in perchlorates, where our DFT code's match a calculation with all the electrons."}, "notes": ["Sites are numbered by element in the order of the structure's list, and are given only where an element's atoms differ by 0.05 e or more.", "A Bader charge is not an oxidation state: in a salt it's usually smaller, and in an alloy it also counts how the atoms share the space.", "Our own script averages the atoms' charges, and gives any maximum of the density on a bond between two like atoms of a non-metal or metalloid to those atoms.", "Electrons between the atoms, as in an electride, count as an atom's unless the density has a maximum there.", "The remaining notes are on the crystal's structure and ground state.", "r²SCAN puts the magnetic metals Cr, Fe and Co too low in energy beside many of their compounds, so one that has been made can seem unstable, most of all where that element is among its competing phases.", "r²SCAN can give a metal moments that are too large, or that the real one lacks, and can choose the wrong order."], "values": {"mean_charges_e": {"V": 0.2, "Cr": -0.52, "Al": -0.16}, "charges_of_unlike_sites_e": {"V1": 0.17, "V2": 0.29, "V3": 0.14}, "mean_basin_volumes_Å3": {"V": 12.7, "Cr": 14.8, "Al": 14.1}}, "structure": {"cell": {"a": 12.33, "b": 4.213, "c": 4.952, "beta": 110.94}, "sites": [["V", "4i", 0.2247, 0, 0.104], ["V", "4i", 0.3367, 0, 0.6715], ["V", "4i", 0.4396, 0, 0.2333], ["Cr", "4i", 0.1138, 0, 0.5662], ["Al", "2a", 0, 0, 0]], "relaxed_in": "r²SCAN", "starting_structure": "a calculated one from the Alexandria database"}, "ground_state": {"method": "r²SCAN", "program": "our DFT code", "energy_above_hull_meV_per_atom": 98, "magnetic_order": "antiferromagnetic"}, "run_times": {"this_property": ["Our DFT code, r²SCAN single point with Bader charges (18 atoms, 400 k-points, spin-polarised): 64 s on 16 vCPUs (AMD EPYC)."]}}